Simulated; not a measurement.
{"material": "amorphous Zr₅₀Ti₄₀Ba₁₀ oxide", "nominal_atomic_percent": {"Ba": 3.45, "O": 65.52, "Ti": 13.79, "Zr": 17.24}, "how_its_cells_were_made": "The learned potential PET-MAD-S 1.6 cooled 6 melts of about 100 atoms (starting temperature 3700 to 4200 K) at 81 to 92 K/ps, with its pressure corrected to DFT's, to 45% of their starting temperature, and then to 300 K in a few ps. VASP, in r²SCAN+rVV10 without spin, then relaxed each glass's atoms and volume at 0 K. Springs kept the hot anions from pairing. So fast a quench leaves more disorder than a real glass has, and the composition may really crystallise or unmix.", "cell": "Number 4 of 6. One cell's values scatter about the glass's.", "atoms_in_the_cell": {"Ba": 4, "O": 66, "Ti": 14, "Zr": 17}, "structure": {"method": "A learned potential's quench, last relaxed in r²SCAN+rVV10 by our DFT code.", "cubic_cell_side_angstrom": 10.889, "positions_angstrom": {"Ba": [[9.19, 1.34, 4.71], [1.66, 3.33, 10.3], [5.94, 2.3, 7.77], [2.27, 2.82, 6.0]], "O": [[5.62, 3.23, 1.81], [7.68, 0.12, 7.37], [9.96, 9.92, 2.72], [7.98, 5.38, 7.26], [8.34, 1.46, 1.85], [0.16, 9.9, 10.87], [6.6, 3.77, 5.71], [5.13, 10.64, 0.01], [4.06, 8.77, 7.88], [7.71, 9.47, 0.86], [5.3, 7.14, 9.76], [8.92, 6.6, 2.11], [2.56, 6.22, 8.85], [9.09, 6.46, 4.87], [4.1, 5.88, 6.8], [8.33, 4.96, 9.68], [6.8, 2.4, 10.57], [3.65, 6.04, 2.73], [6.87, 7.73, 7.06], [0.13, 9.57, 5.14], [7.51, 8.32, 3.46], [4.95, 0.07, 8.44], [0.73, 7.34, 6.65], [2.62, 0.8, 1.21], [8.47, 9.07, 5.6], [5.9, 4.79, 8.9], [1.77, 9.2, 1.87], [4.06, 1.87, 3.61], [10.76, 5.22, 9.59], [8.43, 2.47, 7.52], [7.25, 8.98, 9.16], [8.15, 7.2, 10.69], [10.56, 0.9, 7.01], [2.06, 6.74, 0.84], [4.14, 4.66, 10.73], [4.1, 0.93, 6.06], [9.39, 7.35, 8.36], [8.63, 0.51, 10.22], [1.96, 5.21, 4.72], [9.68, 9.86, 8.37], [10.88, 5.22, 1.28], [0.34, 5.0, 7.33], [5.54, 9.32, 5.33], [4.29, 4.1, 4.7], [3.43, 10.02, 3.56], [3.33, 8.74, 10.67], [10.82, 1.82, 0.92], [10.64, 7.49, 10.62], [5.9, 6.4, 4.66], [3.42, 3.48, 8.21], [1.14, 1.2, 3.44], [6.61, 1.44, 4.48], [9.54, 4.01, 5.82], [8.8, 4.01, 0.98], [2.21, 3.64, 2.03], [1.25, 8.47, 8.77], [5.63, 10.85, 2.4], [6.18, 5.78, 1.05], [10.75, 4.51, 3.62], [5.1, 8.18, 1.6], [2.04, 0.33, 8.03], [10.01, 2.54, 9.4], [7.82, 4.19, 3.55], [3.11, 7.49, 5.03], [2.37, 9.5, 6.21], [0.55, 7.29, 3.7]], "Ti": [[9.27, 4.87, 2.6], [8.07, 9.3, 7.42], [3.59, 10.61, 7.33], [9.57, 5.79, 0.03], [7.94, 4.89, 5.48], [2.57, 1.97, 2.61], [4.07, 5.09, 8.53], [9.23, 1.06, 8.35], [5.95, 4.05, 0.27], [1.44, 8.39, 0.04], [4.05, 5.87, 4.58], [6.69, 7.99, 5.19], [0.21, 6.8, 8.52], [9.16, 2.23, 0.36]], "Zr": [[5.08, 0.14, 4.38], [1.55, 5.48, 2.59], [6.85, 0.56, 0.83], [5.19, 9.21, 9.48], [9.15, 9.08, 10.29], [0.46, 0.03, 1.74], [0.61, 9.97, 7.21], [7.09, 7.61, 1.61], [5.88, 3.19, 3.84], [9.46, 4.15, 8.09], [1.89, 8.86, 4.25], [2.81, 7.44, 7.14], [4.12, 6.6, 0.61], [7.16, 6.49, 8.84], [3.9, 9.95, 1.52], [0.07, 5.66, 5.41], [9.58, 8.37, 3.99]]}}, "density": {"method": "The volume that VASP's r²SCAN+rVV10 gave after the learned potential's quench.", "known_error": "It was 4% from the measured density (root mean square) in 45 oxide glasses and dense films.", "g_per_cm3": 4.92}, "thermal_conductivity": {"method": "Calculated by the harmonic theory of Allen and Feldman, in r²SCAN+rVV10 without spin, by our plane-wave PAW DFT code. That relaxed the cell's atoms again at its volume, to 0.003 eV/Å, and found its force constants by perturbation theory, at 500 eV and Γ. They were interpolated to 4×4×4 wavevectors, with the long-ranged forces of the Born charges. A mode's diffusivity sums its couplings to the others by the heat flux, and we gave that sum's delta function a Gaussian's standard deviation of 1.1 meV, which is four spacings of the lower half of the modes. The modes have Bose–Einstein statistics, and the structure is frozen at every temperature. Anharmonicity, the long free paths of sound waves, any electrons' heat and a film's interfaces are left out.", "known_error": "It usually reads low, and it failed its check on films. For about 55 bulk oxide glasses at room temperature, it gave a median 0.8 of the measured value, and 0.65 to 1.1 for eight in ten. About a quarter of those were measured as diffusivities, which we multiplied by our own heat capacities. For 19 oxide and nitride films the median was 0.8 too, but that range was 0.5 to 1.6, and it predicted the changes between one laboratory's films no better than assuming none. In–Zn and In–Ga–Zn oxides read 0.45 to 0.75, and no oxide of Hf or Zr could be checked. Other temperatures are nearly unchecked, and the cold values can be much lower still, as Si₃N₄'s was at 100 K.", "cautions": ["Some of these results are doubtful; see the notes after them."], "at_300_k_w_per_m_k": 0.94, "along_x_y_and_z_at_300_k_w_per_m_k": [0.987, 0.917, 0.916], "by_temperature_w_per_m_k": {"100 K": 0.454, "150 K": 0.638, "200 K": 0.774, "250 K": 0.871, "300 K": 0.94, "400 K": 1.03, "500 K": 1.08, "600 K": 1.1}, "notes_on_the_results": {"cautions": ["In this cell, some interpolated modes away from Γ are imaginary, and are left out."]}}, "dielectric_response": {"method": "Perturbation theory in r²SCAN+rVV10 by our DFT code, on a shifted 2×2×2 mesh, with the ions' part from the harmonic modes at Γ. One soft mode can dominate that part in a cell.", "known_error": "These weren't themselves checked against measurements. In 356 oxide cells both constants were a median 2% above those of a method in VASP, whose static constant erred by about 25% against measured oxides. That one was 1.6 to 1.8 times too high for five of nine films with much La or Zr, and only 0.4 to 0.6 of the four highest measured constants, those of Nb₂O₅, SrTa₂O₆, LaLuO₃ and a bismuth borate.", "electronic_dielectric_constant": 4.72, "static_dielectric_constant": 27.9, "mean_born_charges_e": {"Ba": 2.97, "O": -2.52, "Ti": 4.69, "Zr": 5.21}}, "run_times": ["r²SCAN+rVV10 relaxation, perturbation theory with a field and Allen–Feldman sums in our DFT code (101 atoms): 565 s on 16 vCPUs (AMD EPYC)."]}